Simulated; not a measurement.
{"formula": "CoNb4C2S4", "space_group": "P2/m", "property": "magnetic moments under pressure", "method": {"name": "r²SCAN, from cells of slightly less and more volume with the shape and atoms relaxed, at 0 K", "program": "dft", "known_error": "In our tests of r²SCAN on three strongly magnetic metals, the net moment's fall with pressure was within 12% of the measured one in two of them, but three times too small in YFe₂, and in 29 crystals whose d ln m/d ln V was 1 or more, another meta-GGA found no magnetic order in half, and typically differed by a factor of two in the rest."}, "notes": ["The remaining notes are on the crystal's structure and ground state.", "r²SCAN can give a metal moments that are too large, or that the real one lacks, and can choose the wrong order.", "r²SCAN puts the magnetic metals Cr, Fe and Co too low in energy beside many of their compounds, so this crystal's energy above the hull may be too high."], "structure": {"cell": {"a": 5.753, "b": 3.326, "c": 8.63, "beta": 102.43}, "sites": [["Co", "1a", 0, 0, 0], ["Nb", "2m", 0.1146, 0, 0.3629], ["Nb", "2n", 0.3698, 0.5, 0.6357], ["C", "1f", 0, 0.5, 0.5], ["C", "1g", 0.5, 0, 0.5], ["S", "2m", 0.2763, 0, 0.8323], ["S", "2n", 0.2269, 0.5, 0.1682]], "relaxed_in": "r²SCAN", "starting_structure": "a calculated one from the Materials Project"}, "values": {"log_moment_slope_with_log_volume": 1.39, "hydrostatic_bulk_modulus_GPa": 128}, "ground_state": {"method": "r²SCAN", "program": "dft", "energy_above_hull_meV_per_atom": 14, "magnetic_order": "antiferromagnetic"}, "notes_on_the_results": {"notes": ["With 2% less and more volume (steps of 0.02 in ln V), and the shape and atoms relaxed, in the same magnetic order, the pressure changes by +2.70 and −2.41 GPa, which is a bulk modulus of 128 GPa. Each 1% of volume changes a by 0.27%, b by 0.24% and c by 0.47%, and the angles too.", "The integral of the spin density's size, which is 0.20 μB per atom, changes by −3.00% when squeezed and by +2.56% when stretched, so d ln m/d ln V is 1.39."]}, "run_times": {"this_property": ["r²SCAN relaxation in a fixed cell, 7 runs (22 atoms, 320 k-points, spin-polarised): from 43 s (2 steps) to 4.9 min (5 steps) on 16 vCPUs, summing to 16 min."]}}